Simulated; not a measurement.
{"formula": "Co2AsTe2", "space_group": "P6_3/mmc", "property": "orbital make-up of the electronic states", "method": {"name": "r²SCAN+rVV10, with Löwdin's projections of the states", "program": "our DFT code", "known_error": "In our tests on 61 crystals, our DFT code and VASP agreed within 0.05 eV on a centre and 1 point on a share nine times in ten, but another choice of orbitals often changes a share by 10 to 60% of itself, and typically moves a centre by 0.1 eV, or by 0.3 for an early metal's d and 0.7 for a metal's p."}, "notes": ["Our DFT code projects the states on free atoms' orbitals, made orthogonal by Löwdin's method, and our own script averages over energy, so counts and shares are approximate.", "A shell's centre is the mean energy of the middle 80% of its filled states, over all its element's atoms, and its marks are the means around their 10% and 90% points. Its count includes its share of the bonds, so a formally empty shell has one too.", "Energies are from the Fermi level, and states are counted down to −12 eV, or −17 for As 4s, As 4p, Te 5s and Te 5p. A shell may have gaps between its marks, so its centre is a mean and needn't be a level. Weight in a distant band can pull a mark far out, and the centre too.", "Densities of states are of both spins, and are converged to about 5%, except beside narrow peaks and in dips. Those at the Fermi level are averaged over about 0.1 eV, so beside a steep edge they take in its tail.", "The rest of the states lies in shells that aren't named, such as most elements' outer s, or in no orbital, as between the atoms. Most metals' empty p shells aren't projected on, so their neighbours' counts and shares take in part of that weight.", "These states are calculated without spin–orbit coupling, which would split Te 5p.", "The remaining notes are on the crystal's structure and ground state.", "r²SCAN puts the magnetic metals Cr, Fe and Co too low in energy beside many of their compounds, so this crystal's energy above the hull may be too high."], "structure": {"cell": {"a": 3.662, "c": 16.312}, "sites": [["Co", "4e", 0, 0, 0.1755], ["As", "2c", "1/3", "2/3", 0.25], ["Te", "4f", "1/3", "2/3", 0.593]], "relaxed_in": "r²SCAN+rVV10", "starting_structure": "a calculated one, made by putting other elements into a structure from the Materials Project or the Crystallography Open Database and relaxing it with the learned potential PET-OMat"}, "values": {"filled_shells": {"Co 3d": {"electrons_per_atom": 8.0, "centre_eV": -1.93, "lower_mark_eV": -4.0, "upper_mark_eV": -0.7}, "As 4s": {"electrons_per_atom": 1.7, "centre_eV": -11.72, "lower_mark_eV": -13.4, "upper_mark_eV": -7.3}, "As 4p": {"electrons_per_atom": 3.6, "centre_eV": -4.32, "lower_mark_eV": -6.9, "upper_mark_eV": -1.4}, "Te 5s": {"electrons_per_atom": 1.9, "centre_eV": -11.72, "lower_mark_eV": -13.2, "upper_mark_eV": -7.6}, "Te 5p": {"electrons_per_atom": 4.1, "centre_eV": -3.57, "lower_mark_eV": -6.2, "upper_mark_eV": -1.2}}, "states_at_the_fermi_level_per_eV_per_atom": 0.47, "mean_states_per_eV_per_atom_in_ranges_from_the_fermi_level": {"−1.5 to 0 eV": 1.24, "−0.3 to 0 eV": 0.44, "0 to 0.3 eV": 0.48, "0 to 1.5 eV": 0.54}, "shares_at_the_fermi_level_percent": {"Co 3d": 58, "Te 5p": 27, "As 4p": 9, "Te 5s": 2, "As 4s": 1, "the rest": 3}, "states_at_the_fermi_level_per_eV_per_atom_of_its_element": {"Co 3d": 0.69, "As 4s": 0.014, "As 4p": 0.21, "Te 5s": 0.022, "Te 5p": 0.31}}, "ground_state": {"method": "r²SCAN+rVV10", "program": "our DFT code", "energy_above_hull_meV_per_atom": 43, "magnetic_order": "none"}, "notes_on_the_results": {"notes": ["Within 1.5 eV of the Fermi level the density of states, per eV and atom and averaged over about 0.1 eV, is highest (2.36) at −1.30 eV. It stays above half of that from −1.58 to −0.78 eV, which reaches beyond those 1.5 eV. Within 1.5 eV of the Fermi level it is lowest (0.43) at −0.25 eV."]}, "run_times": {"this_property": ["Our DFT code, r²SCAN+rVV10 single point with density of states (10 atoms, 363 k-points, 1,764-point k-mesh for the density of states): 18 s on 16 vCPUs (AMD EPYC)."]}}